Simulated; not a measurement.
{"formula": "Na2Fe2OSe2", "space_group": "I4/mmm", "property": "magnetic ground state among collinear orders", "method": {"name": "r²SCAN", "program": "dft", "known_error": "On insulators without a U in our tests, it told rightly whether a magnet has a net moment or is an antiferromagnet in 124 of 135, missed measured ordered moments by 0.4 μB on average, and gave an order to 9 of 22 that really have none. Its competing phases and elements may have used one too. Put on one zero, their energies agreed within 0.13 meV per atom in nine of ten, but about one magnetic run in fifty ended in another state."}, "notes": ["The moments are spins alone, and a site's is that within a sphere whose radius is about 0.4 of its atom's shortest bond.", "r²SCAN puts the magnetic metals Cr, Fe and Co too low in energy beside many of their compounds, so this crystal's energy above the hull may be too high."], "caution": "Some of these results are doubtful; see the notes after them.", "values": {"magnetic_order": "antiferromagnetic", "kind_of_order_is_decided_in_this_method": true, "net_moment_μB_per_formula_unit": 0.0, "site_moments_μB": {"Fe": [3.22, -3.22], "Se": [0.13, -0.13, 0.0]}, "list_of_orders": [{"order": "the ground state's order (spins opposed in half of the Fe–Fe pairs at 2.89 Å, half at 4.08 Å and half at 7.32 Å)", "energy_meV_per_magnetic_atom": -49}, {"order": "spins opposed in half of the Fe–Fe pairs at 2.89 Å, all at 4.08 Å and all at 7.32 Å", "energy_meV_per_magnetic_atom": -33}, {"order": "spins opposed in half of the Fe–Fe pairs at 2.89 Å, all at 4.08 Å and none at 7.32 Å", "energy_meV_per_magnetic_atom": -30}, {"order": "spins opposed in none of the Fe–Fe pairs at 2.89 Å, none at 4.08 Å and all at 7.32 Å", "energy_meV_per_magnetic_atom": -6.9}, {"order": "parallel spins", "energy_meV_per_magnetic_atom": 0}]}, "structure": {"cell": {"a": 4.082, "c": 14.649}, "sites": [["Na", "4e", 0, 0, 0.1717], ["Fe", "4c", 0, 0.5, 0], ["O", "2a", 0, 0, 0], ["Se", "4e", 0, 0, 0.376]], "relaxed_in": "r²SCAN", "starting_structure": "a calculated one from the Open Quantum Materials Database"}, "ground_state": {"method": "r²SCAN", "program": "dft", "energy_above_hull_meV_per_atom": 59}, "notes_on_the_results": {"notes": ["By their coarse meshes of k-points, the list's energies can be several meV off.", "Spins are opposed in half of the Fe–Fe pairs at 2.89 Å and in half at 4.08 Å. The pairs that O bridges at over 140° are Fe–O–Fe at 4.08 Å (180°), all opposed.", "This is the lowest state found from nine collinear starts. The list's distances and energies, per Fe, are from rougher runs with fewer k-points, on the structure relaxed from parallel spins. With the full k-points, and relaxed only where that promised a gain, this state lies 50 meV per Fe below parallel spins. Relaxing this order promised next to no gain, so its structure is the one to which the parallel start relaxed. The list leaves out further states, from +1.6 up. In the list, the states at −6.9 and 0 are metals.", "Without a U, the gap in r²SCAN of a compound with moments on an open d shell can be several times too narrow."]}}